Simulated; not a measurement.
{"title": "Selective deposition: Ru(tmm)(CO)₃ [tricarbonyl(trimethylenemethane)ruthenium] on a layer of the inhibitor aniline on hydroxylated hexagonal La₂O₃(0001), with 10.0 OH per nm²", "layer": {"each_molecule_binds_by": "aniline + OH* → C₆H₆N* + H₂O", "molecules_in_the_full_cell": 4, "molecules_per_nm2": 3.3, "note": "The layer is taken as given here, whether or not it would form and last at a process's temperature."}, "notation": "A star marks what is bound to the surface, and an inhibitor's group is written as its formula in square brackets.", "series": [{"series": "Selective deposition: Ru(tmm)(CO)₃ [tricarbonyl(trimethylenemethane)ruthenium] on a layer of aniline on each surface", "what_changes": "the surface"}, {"series": "Selective deposition: each precursor on a layer of aniline on hydroxylated hexagonal La₂O₃(0001), with 10.0 OH per nm²", "what_changes": "the precursor"}, {"series": "Selective deposition: Ru(tmm)(CO)₃ [tricarbonyl(trimethylenemethane)ruthenium] on a layer of each inhibitor on hydroxylated hexagonal La₂O₃(0001), with 10.0 OH per nm²", "what_changes": "the inhibitor"}], "method": {"slab": "The slab was cut from the bulk crystal, with 2 layers of five planes, of which the lowest is held. Water was split on it, at places that were sought with the learned potential PET-MAD and ranked in r²SCAN+rVV10. Its top layer is an oxyhydroxide, with one OH in twelve buried. Its back is bare and relaxed. Learned potentials proposed the layer's packing. For this record DFT relaxed all but the 45 held atoms of the slab's 152 (La₃₆C₂₄H₃₂N₄O₅₆), in a periodic cell of 11.79 by 11.79 Å at 120° (1.20 nm²) that is 32.5 Å high. Those atoms and that height are the full layer's.", "dft": "Plane-wave PAW DFT, with a cutoff of 540 eV (around which the plane waves fade out), the Γ point alone, Gaussian smearing of 0.01 eV and a dipole correction. Each gas is one molecule in a box, at the same cutoff. Structures were converged on r²SCAN+rVV10's own forces, to 0.05 eV/Å, or at worst 0.1, unless a doubt says otherwise, by our optimiser, in which a learned potential only chooses the next point. Each energy is then a single point with a search for lower electronic states, magnetic ones included. The values in HSE06-D3(BJ), optB88-vdW, rev-vdW-DF2 and ωB97M-V are such single points on r²SCAN+rVV10's structures, and not those methods' own minima or saddles.", "search": "The structures were proposed by the potential PET-MAD (PET-MAD-S 1.6, learned from r²SCAN without spin), with D3(BJ) added. For binding, the whole precursor was dropped on the layer from up to 32 starts, and the lowest were briefly annealed with the layer. A reaction's own start counts as bound too, unless the potential's way in to it has a hump that would hinder it. A lower start behind such a hump is noted, or listed as a reaction if it binds by over 1.8 eV. Each search's energies count from the lowest, in DFT, of a few forms of the layer alone, among them any lower one that it had itself made. These reactions were searched, unless a note says otherwise: the sort that is fastest on the clean face and up to two others, at the roomiest places that the layer leaves, and the likeliest of a few sorts of attack on the inhibitor. For each, the precursor was lowered into the layer from up to 32 starts, held with its bonds half made, and annealed. The lowest structures were climbed to saddles, or scanned along those bonds. Where the top was low, the precursor was also drawn back out by stages, to look for a higher point on its way in. DFT then converged the best path's top and its products, but didn't follow the path between them. A saddle has a negative curvature in DFT along the reacting bonds, and may have soft unstable motions besides. Where none was reached, the top is a structure that springs held, without the springs' energy, which can lie above or below the true saddle. Where the way in has a top too, the values are for the one whose free energy at 500 K is estimated to be higher, and each rate takes whichever is higher by its own method and temperature. One search or more was repeated with springs that keep the face's reacting atoms or the attacked inhibitor in place, as its first path had strayed. That can also bar a real path, such as one that pulls an atom out of the face. A second learned potential also annealed some of the best structures, and its structure is used where DFT found that clearly lower. A lower pose or path, or another reaction altogether, may exist.", "states": "All of these are r²SCAN+rVV10's, unless a key names another method. An atom's number is its place in the cell, and a bonded neighbour is any atom within about 1.3 times the sum of the covalent radii, which at a saddle can be a mere contact. Energies count from the surface before the step, with any arriving gas far away. A slab's gap and edges are those of the whole thin slab at its k-points, surface states and underside included, so they aren't the material's own. The dipole is the whole cell's, and is positive where its positive end is on top. The room above a site is the mean distance to the inhibitors' nearest heavy atom from points 1.5, 3 and 4.5 Å above it, each counted up to 6 Å. Positions are those of the precursor and the atoms that hold it, with the vacuum along +z.", "rates": "Rates are by transition-state theory, from each named method's energies on r²SCAN+rVV10's structures, with a value for each temperature. The spread is the range of the methods' logarithms. rev-vdW-DF2 and optB88-vdW are close kin, so their agreement shows little. Gases are ideal, with their translation, rigid rotation, symmetry number and spin. Calculated vibrations are r²SCAN+rVV10's harmonic ones, of the whole molecule and of the surface's light atoms that it engages. A small imaginary one counts as real, and any under 50 cm⁻¹ is raised to that. Estimated vibrations come from a rule of ours, which turns a gas's rigid motions into soft vibrations and is fitted to calculated ones, so their prefactors are only typical ones. On 919 calculated states, most of them outside that fit, it misses the free energy's thermal part by 12% on average (about 13-fold in a rate at 280 °C), and by far more with bulky ligands, so it's shifted to match a like calculated state where there is one. For a bulky precursor that is bonded or reacting on an insulator's layer, that shift instead comes from fits of ours to how tightly its structure is held, made on about 4,000 calculated states. With each face left out in turn, they miss those states' thermal part by 5% on average (about threefold in a rate at 250 °C). They're less sure in the most crowded states, and at a top that is no saddle. Every site is taken to cover 0.2 nm², to match the calculated one, to ignore its neighbours and to trap each molecule that strikes it while it's empty. Desorption follows from that by detailed balance. “At once” marks a constant over kT/h, about 10¹³ s⁻¹, where this theory fails and no spread is given. A reaction's rate is how fast an unreacted site is converted for good, if that were its only reaction. A product can fall back until its by-product leaves, or until a further step uses it up, which is assumed to take a second. Only the time that a site spends unreacted is counted, so a rate can exceed that step's. The rate includes the wait for a molecule, so it can't exceed the collisions, and methods that all reach that limit may still differ on the barrier. Tunnelling, other conformers and a weakly bound molecule's free gliding are left out, so the spread isn't the whole error. These are single steps on an ideal face, and not rates of growth."}, "known_errors": ["This method's transition states missed our check against measurements: r²SCAN+rVV10 put 18 of 19, mostly of small molecules on silicon and metals, lower against the gas than experiments do, and was off by 0.38 eV on average (76% of their mean size, or 3.7 decades in a rate at 250 °C), and rev-vdW-DF2 by 0.30 eV (59%). A second check judged r²SCAN+rVV10's mean errors by pass marks that we fixed beforehand. Its measurements are mostly of small molecules, and its desorptions mostly of weakly bound ones, near 200 K. The 55 free-energy barriers to desorption from metals were 22% off, mostly too high, which passes, but is no better than guessing one value for all (rev-vdW-DF2 was 30% off, mostly too low, and misses). Without Au and Ag r²SCAN+rVV10's error is 32%, which would miss. The 31 on bare oxides and graphite were 18% off, which passes (rev-vdW-DF2 was 29% off, and misses). The 20 prefactors of desorption were 1.5 decades off, mostly too high, which only just passes, but is no better than guessing one value for all. The 16 free-energy barriers to a first reaction on metals were 26% off, mostly too low, which misses (rev-vdW-DF2 was 26% off, mostly too low, and misses). The 14 free-energy barriers to a layer's decomposition on metals were 51% off, mostly too high, which misses, and is no better than guessing one value for all (rev-vdW-DF2 was 50% off, and misses). The worst was four times too high, in a perfect layer that left its fragments no free site, and 3 more layers gave no value. The 10 chances that a precursor reacts at a collision were 4.2 decades off, too high in 8, which misses, and is no better than guessing one value for all (rev-vdW-DF2 was 4.0 decades off, too high in 8, and misses). About half of those references are our estimates from the dose that saturates a face, whereas the calculation is for its best site. The 12 chances that H₂ or CH₄ reacts at a collision with a metal were 1.6 decades off, too high in 12, which passes (rev-vdW-DF2 was 1.0 decades off, too high in 10, and passes). The 43 full layers' densities were 27% off, which misses. On metals the outcome was right for 42 of 43 molecules that react on heating, and 18 of 27 that leave whole, which misses. Another 5 of its slowest cases hadn't ended. No rate was checked for a precursor of Mo, Ru or Hf, on a native oxide, or for any precursor on a layer.", "The layer is one packing in a small periodic cell, on an ideal slab, and a missing molecule repeats in every cell. A real layer has a range of gaps, and boundaries and dirt, and can spread aside to make room. A co-reactant can also change it, as by hydrolysing a silane's remaining ligands. So these numbers don't say whether a real film grows. No barrier in a layer has been checked against a measurement.", "Forty cases on layers were searched again, from another seed and with twice the effort. In r²SCAN+rVV10, 76 bound states moved by 0.06 eV on average (5% of the binding), and three were lower by 0.2 to 0.9 eV. 126 reactions' tops moved by 0.15 eV (13% of their mean distance from the gas's level): 12 were lower by 0.2 to 1.3 eV, and 14 higher by 0.2 to 1.0. So the fastest rate at 250 °C moved over a hundredfold on 17 of 75 faces. Both searches share their potentials and their rules for sites, and can miss the same path.", "Outside the rates, energies are electronic ones, extrapolated to no smearing, with no zero-point, thermal or entropy terms and no spin–orbit coupling. They hold for this slab and coverage, and the slab's size wasn't varied for this case.", "These are calculated steps on ideal slabs, and no forecast of whether or where a film grows, even where the methods agree. A rule that we built on such steps called 22 of 50 published cases of selective deposition rightly (44%), where always saying “no selectivity” gets 25.", "The La₂O₃ slab isn't in its lowest form. The values here count from the slab as it was prepared, unless they say otherwise. We didn't test whether a state has taken a lower form."], "doubts": ["The ending has many forms. This is the lowest that a search found in this cell, and an adsorbate may bring about a lower one."], "on_the_full_layer": {"doubts": ["Some of these results are doubtful; see the notes after them."], "the_layer_alone": {"room_above_the_roomiest_site_Å": 2.5, "gap_eV": {"r²SCAN+rVV10": 2.76, "HSE06-D3(BJ)": 3.5}, "band_edges_from_the_vacuum_eV": {"r²SCAN+rVV10": {"highest_filled": -4.66, "lowest_empty": -1.9}, "HSE06-D3(BJ)": {"highest_filled": -5.03, "lowest_empty": -1.53}}, "dipole_e_Å": -0.22}, "binding": {"value": {"quantity": "adsorption energy of the whole precursor, which is negative where it binds", "eV": {"r²SCAN+rVV10": -0.7, "HSE06-D3(BJ)": -0.74, "optB88-vdW": -0.92, "rev-vdW-DF2": -0.63, "ωB97M-V": -0.78}, "agreement": "The slab's 5 methods with dispersion agree on the sign, and span 0.29 eV, or 41% of r²SCAN+rVV10's value."}, "held_by": "hydrogen bonding of its O to the face's H", "shortest_distances_Å": {"its O to the face's H": 2.18}, "height_of_its_Ru_above_the_undisturbed_layer's_highest_heavy_atom_Å": 1.4, "bader_charge_of_the_bound_molecule_e": -0.03, "changes_among_the_surface's_own_bonds": "La77–N114 formed"}, "reactions": [{"sort": "a reaction in which the face's O–H bond parts", "equation": "Ru(tmm)(CO)₃ → RuC₇H₆O₃*, with new covalent bonds", "outcome": "DFT converged a saddle, which in the learned potential leads from the whole precursor to the products.", "doubts": ["Some of these results are doubtful; see the notes after them."], "values": [{"quantity": "energy of the saddle, from the layer and the gas apart", "eV": {"r²SCAN+rVV10": 1.13, "HSE06-D3(BJ)": 1.2, "optB88-vdW": 0.95, "rev-vdW-DF2": 1.27, "ωB97M-V": 1.2}, "agreement": "The slab's 5 methods with dispersion agree on the sign, and span 0.32 eV, or 28% of r²SCAN+rVV10's value."}, {"quantity": "barrier, from the bound precursor to the saddle", "eV": {"r²SCAN+rVV10": 1.83, "HSE06-D3(BJ)": 1.93, "optB88-vdW": 1.87, "rev-vdW-DF2": 1.9, "ωB97M-V": 1.98}, "agreement": "The slab's 5 methods with dispersion span 0.15 eV, or 8% of r²SCAN+rVV10's value."}, {"quantity": "that top less the same reaction's on the clean face, each from its own reactants apart, in its own cell and at its own best site, which needn't be the same one", "eV": {"r²SCAN+rVV10": 1.32, "HSE06-D3(BJ)": 1.42, "optB88-vdW": 1.17, "rev-vdW-DF2": 1.28, "ωB97M-V": 1.21}, "agreement": "The slab's 5 methods with dispersion agree on the sign, and span 0.25 eV, or 19% of r²SCAN+rVV10's value."}, {"quantity": "reaction energy with all the products on the surface, from the layer and the gas apart", "eV": {"r²SCAN+rVV10": -0.56, "HSE06-D3(BJ)": -0.63, "optB88-vdW": -0.67, "rev-vdW-DF2": -0.41, "ωB97M-V": -0.52}, "agreement": "The slab's 5 methods with dispersion agree on the sign, and span 0.26 eV, or 46% of r²SCAN+rVV10's value."}], "states": [{"state": "the reaction's top", "energy_eV": 1.13, "lengths_Å": {"C164–O93": 1.76, "O93–H96": 0.99}, "height_of_its_Ru_above_the_undisturbed_layer's_highest_heavy_atom_Å": -0.2, "other_changes_among_the_surface's_own_bonds": "La77–N114 formed", "bonded_neighbours_Å": {"O93": "H96 0.99, C164 1.76, La78 2.70, La80 2.83", "H96": "O93 0.99", "C164": "O165 1.20, O93 1.76, Ru153 2.04"}, "bader_charges_e": {"O93": -1.17, "H96": 0.58, "C164": 1.05}, "gap_eV": {"r²SCAN+rVV10": 2.94, "HSE06-D3(BJ)": 3.74}, "dipole_e_Å": -0.56}, {"state": "the products on the surface", "energy_eV": -0.56, "lengths_Å": {"C164–O93": 1.3, "O93–H96": 2.17}, "height_of_its_Ru_above_the_undisturbed_layer's_highest_heavy_atom_Å": -1.0, "other_changes_among_the_surface's_own_bonds": "La77–N114 and La77–C115 formed, and La78–O93 parted", "bonded_neighbours_Å": {"O93": "C164 1.30, La80 2.49", "H96": "N140 1.02", "C164": "O93 1.30, O165 1.32, Ru153 2.08, La80 3.04"}, "bader_charges_e": {"O93": -1.3, "H96": 0.41, "C164": 1.25}, "gap_eV": {"r²SCAN+rVV10": 2.92, "HSE06-D3(BJ)": 3.66}, "dipole_e_Å": -0.74}], "positions_Å": {"the reaction's top": "La78 -0.18 11.02 16.14; La80 -2.07 7.98 15.86; O93 -1.52 9.67 18.06; H96 -1.29 8.76 18.35; Ru153 -0.97 10.03 21.30; C154 0.87 11.20 21.84; C155 -0.22 11.32 22.75; C156 -1.36 12.03 22.25; C157 -0.54 10.14 23.49; H158 1.72 10.60 22.11; H159 1.06 12.02 21.15; H160 -2.25 12.05 22.86; H161 -1.20 12.87 21.60; H162 -1.43 10.14 24.11; H163 0.26 9.48 23.80; C164 -0.90 10.67 19.36; O165 -0.48 11.64 18.79; C166 -0.18 8.31 21.27; O167 0.32 7.30 21.50; C168 -2.75 9.40 21.43; O169 -3.82 9.04 21.62"}, "notes_on_the_results": {"doubts": ["The search moved inhibitors by up to 2.5 Å across the face, and the energies include that. No barrier to those moves was calculated, so the layer may block more than this shows.", "Bonds that the equation doesn't show have changed in the products on the surface (H96–N140 formed, and La76–N140 and La80–N140 parted), and its energy includes that.", "In the products on the surface, 1 of the layer's groups had risen over 1.5 Å from the face. Its energy includes that, but no barrier to it was calculated."]}}, {"sort": "loss of its CO to the gas", "equation": "Ru(tmm)(CO)₃ → Ru(tmm)(CO)₂* + CO"}], "not_searched": ["No attack on the inhibitor was searched, since none of the usual sorts suits it and this precursor.", "The clean face's reaction O–H* + Ru(tmm)(CO)₃ → O–Ru(CO)₃(tmm·H)* wasn't searched here."], "rates": {"celsius": [150, 250, 350], "gas_pressure_Pa": 10, "log10_collisions_with_a_site_per_second": [4.2, 4.2, 4.1], "the_whole_molecule": {"vibrations": "estimated", "entropy_of_adsorption_J_per_mol_K_at_250_C_and_1_bar": -184, "desorption": {"log10_prefactor_per_second_at_250_C": 17.6, "arrhenius_activation_energy_eV_at_250_C": {"r²SCAN+rVV10": 0.59, "rev-vdW-DF2": 0.52, "optB88-vdW": 0.81, "HSE06-D3(BJ)": 0.62, "ωB97M-V": 0.66}, "log10_rate_constant_per_second": {"r²SCAN+rVV10": [10.5, 11.9, 12.8], "rev-vdW-DF2": [11.4, 12.6, "at once"], "optB88-vdW": [7.9, 9.8, 11.0], "HSE06-D3(BJ)": [10.1, 11.6, 12.5], "ωB97M-V": [9.6, 11.2, 12.2], "spread": [3.5, 2.8, null]}}, "log10_share_of_sites_taken_if_it_did_not_react": {"r²SCAN+rVV10": [-6.3, -7.7, -8.6], "rev-vdW-DF2": [-7.2, -8.4, -9.2], "optB88-vdW": [-3.7, -5.6, -6.9], "HSE06-D3(BJ)": [-5.9, -7.4, -8.4], "ωB97M-V": [-5.4, -7.0, -8.0], "spread": [3.5, 2.8, 2.3]}}, "reactions": [{"equation": "Ru(tmm)(CO)₃ → RuC₇H₆O₃*, with new covalent bonds", "vibrations": "estimated", "over_its_transition_state_from_the_bound_molecule": {"log10_prefactor_per_second_at_250_C": 11.7, "arrhenius_activation_energy_eV_at_250_C": {"r²SCAN+rVV10": 1.81, "rev-vdW-DF2": 1.88, "optB88-vdW": 1.85, "HSE06-D3(BJ)": 1.91, "ωB97M-V": 1.95}, "log10_rate_constant_per_second": {"r²SCAN+rVV10": [-9.9, -5.8, -3.0], "rev-vdW-DF2": [-10.7, -6.4, -3.5], "optB88-vdW": [-10.3, -6.1, -3.3], "HSE06-D3(BJ)": [-11.1, -6.8, -3.8], "ωB97M-V": [-11.6, -7.2, -4.1], "spread": [1.7, 1.4, 1.1]}}, "log10_reverse_rate_constant_per_second": {"r²SCAN+rVV10": [-6.2, -2.5, 0.1], "rev-vdW-DF2": [-6.1, -2.4, 0.2], "optB88-vdW": [-5.4, -1.8, 0.7], "HSE06-D3(BJ)": [-7.9, -3.8, -1.0], "ωB97M-V": [-6.6, -2.8, -0.1], "spread": [2.5, 2.0, 1.7]}, "log10_chance_that_a_colliding_molecule_reacts_before_it_leaves": {"r²SCAN+rVV10": [-20.4, -17.7, -16.1], "rev-vdW-DF2": [-22.1, -19.0, -17.3], "optB88-vdW": [-18.3, -15.9, -15.0], "HSE06-D3(BJ)": [-21.2, -18.3, -16.3], "ωB97M-V": [-21.2, -18.3, -16.5], "spread": [3.8, 3.1, 2.3]}, "log10_rate_per_site_per_second_if_it_were_the_only_reaction": {"r²SCAN+rVV10": [-16.2, -13.5, -12.0], "rev-vdW-DF2": [-17.9, -14.8, -13.1], "optB88-vdW": [-14.1, -11.8, -10.9], "HSE06-D3(BJ)": [-17.0, -14.1, -12.2], "ωB97M-V": [-17.0, -14.2, -12.4], "spread": [3.8, 3.0, 2.2]}}, {"equation": "Ru(tmm)(CO)₃ → Ru(tmm)(CO)₂* + CO"}]}, "notes_on_the_results": {"doubts": ["D3's coefficients for Ru switch near these structures, by a step of about 0.16 eV for each such atom, so HSE06-D3(BJ)'s values are less sure."]}}, "on_the_layer_with_one_molecule_missing": {"the_layer_alone": {"room_above_the_roomiest_site_Å": 3.4, "gap_eV": {"r²SCAN+rVV10": 3.16, "HSE06-D3(BJ)": 3.88}, "band_edges_from_the_vacuum_eV": {"r²SCAN+rVV10": {"highest_filled": -4.85, "lowest_empty": -1.69}, "HSE06-D3(BJ)": {"highest_filled": -5.2, "lowest_empty": -1.32}}, "dipole_e_Å": 0.02}, "binding": {"value": {"quantity": "adsorption energy of the whole precursor, which is negative where it binds", "eV": {"r²SCAN+rVV10": -0.81, "HSE06-D3(BJ)": -0.88, "optB88-vdW": -0.97, "rev-vdW-DF2": -0.64, "ωB97M-V": -0.92}, "agreement": "The slab's 5 methods with dispersion agree on the sign, and span 0.33 eV, or 41% of r²SCAN+rVV10's value."}, "held_by": "no bond or hydrogen bond, going by distances", "shortest_distances_Å": {"its H to an inhibitor's H": 2.0}, "height_of_its_Ru_above_the_undisturbed_layer's_highest_heavy_atom_Å": 0.4, "bader_charge_of_the_bound_molecule_e": -0.04}, "reactions": [{"sort": "a reaction in which the face's O–H bond parts", "equation": "Ru(tmm)(CO)₃ → RuC₇H₆O₃*, with new covalent bonds"}, {"sort": "loss of its CO to the gas", "equation": "Ru(tmm)(CO)₃ → Ru(tmm)(CO)₂* + CO", "outcome": "DFT converged a saddle, which in the learned potential leads from the whole precursor to the products. On the way in between the inhibitors, the potential found no hump that lay above both its own top of the reaction and a level 1.1 eV under the gas.", "values": [{"quantity": "energy of the saddle, from the layer and the gas apart", "eV": {"r²SCAN+rVV10": 1.13, "HSE06-D3(BJ)": 1.1, "optB88-vdW": 0.89, "rev-vdW-DF2": 1.34, "ωB97M-V": 0.81}, "agreement": "The slab's 5 methods with dispersion agree on the sign, and span 0.53 eV, or 47% of r²SCAN+rVV10's value."}, {"quantity": "barrier, from the bound precursor to the saddle", "eV": {"r²SCAN+rVV10": 1.94, "HSE06-D3(BJ)": 1.98, "optB88-vdW": 1.86, "rev-vdW-DF2": 1.97, "ωB97M-V": 1.73}, "agreement": "The slab's 5 methods with dispersion span 0.25 eV, or 13% of r²SCAN+rVV10's value."}, {"quantity": "that top less the same reaction's on the clean face, each from its own reactants apart, in its own cell and at its own best site, which needn't be the same one", "eV": {"r²SCAN+rVV10": 0.33, "HSE06-D3(BJ)": 0.45, "optB88-vdW": 0.24, "rev-vdW-DF2": 0.33, "ωB97M-V": 0.02}, "agreement": "The slab's 5 methods with dispersion agree on the sign, and span 0.43 eV, or 130% of r²SCAN+rVV10's value."}, {"quantity": "reaction energy with all the products on the surface, from the layer and the gas apart", "eV": {"r²SCAN+rVV10": 0.98, "HSE06-D3(BJ)": 0.98, "optB88-vdW": 0.8, "rev-vdW-DF2": 1.22, "ωB97M-V": 0.7}, "agreement": "The slab's 5 methods with dispersion agree on the sign, and span 0.52 eV, or 53% of r²SCAN+rVV10's value."}, {"quantity": "reaction energy with its last product in the gas, from the layer and the gas apart", "eV": {"r²SCAN+rVV10": 1.02, "HSE06-D3(BJ)": 0.91, "optB88-vdW": 0.91, "rev-vdW-DF2": 1.25, "ωB97M-V": 0.74}, "agreement": "The slab's 5 methods with dispersion agree on the sign, and span 0.51 eV, or 50% of r²SCAN+rVV10's value."}], "states": [{"state": "the reaction's top", "energy_eV": 1.13, "lengths_Å": {"Ru142–O88": 3.01, "Ru142–C153": 3.99}, "height_of_its_Ru_above_the_undisturbed_layer's_highest_heavy_atom_Å": -0.7, "bonded_neighbours_Å": {"O88": "H91 0.97, La74 2.55, La76 2.58", "Ru142": "C155 1.87, C157 1.87, C144 2.07, C146 2.13, C145 2.27, C143 2.28", "C153": "O154 1.13"}, "bader_charges_e": {"O88": -1.29, "Ru142": 0.82, "C153": 1.17}, "gap_eV": {"r²SCAN+rVV10": 1.96, "HSE06-D3(BJ)": 2.75}, "dipole_e_Å": -0.06}, {"state": "the products on the surface", "energy_eV": 0.98, "lengths_Å": {"Ru142–O88": 2.33, "Ru142–C153": 4.3}, "height_of_its_Ru_above_the_undisturbed_layer's_highest_heavy_atom_Å": -1.1, "other_changes_among_the_surface's_own_bonds": "La80–O88 parted", "bonded_neighbours_Å": {"O88": "H91 0.97, Ru142 2.33, La74 2.58, La76 2.72", "Ru142": "C155 1.86, C157 1.87, C144 2.07, C146 2.16, C145 2.27, C143 2.28, O88 2.33", "C153": "O154 1.13"}, "bader_charges_e": {"O88": -1.26, "Ru142": 0.91, "C153": 1.17}, "gap_eV": {"r²SCAN+rVV10": 2.72, "HSE06-D3(BJ)": 3.59}, "dipole_e_Å": -0.25}, {"state": "the surface without what leaves", "energy_eV": 1.02, "lengths_Å": {"Ru142–O88": 2.28}, "height_of_its_Ru_above_the_undisturbed_layer's_highest_heavy_atom_Å": -1.3, "other_changes_among_the_surface's_own_bonds": "La75–N103 and La75–C104 formed, and La79–N103 and La80–O88 parted", "bonded_neighbours_Å": {"O88": "H91 0.97, Ru142 2.28, La74 2.60, La76 2.73", "Ru142": "C155 1.84, C157 1.89, C144 2.07, C146 2.17, C143 2.25, C145 2.27, O88 2.28"}, "bader_charges_e": {"O88": -1.25, "Ru142": 0.94}, "gap_eV": {"r²SCAN+rVV10": 2.85, "HSE06-D3(BJ)": 3.66}, "dipole_e_Å": -0.2}]}], "not_searched": ["No attack on the inhibitor was searched, since none of the usual sorts suits it and this precursor.", "The clean face's reaction O–H* + Ru(tmm)(CO)₃ → O–Ru(CO)₃(tmm·H)* wasn't searched here."], "rates": {"celsius": [150, 250, 350], "gas_pressure_Pa": 10, "log10_collisions_with_a_site_per_second": [4.2, 4.2, 4.1], "the_whole_molecule": {"vibrations": "estimated", "entropy_of_adsorption_J_per_mol_K_at_250_C_and_1_bar": -184, "desorption": {"log10_prefactor_per_second_at_250_C": 17.6, "arrhenius_activation_energy_eV_at_250_C": {"r²SCAN+rVV10": 0.69, "rev-vdW-DF2": 0.52, "optB88-vdW": 0.85, "HSE06-D3(BJ)": 0.76, "ωB97M-V": 0.81}, "log10_rate_constant_per_second": {"r²SCAN+rVV10": [9.3, 10.9, 11.9], "rev-vdW-DF2": [11.3, 12.5, "at once"], "optB88-vdW": [7.4, 9.3, 10.6], "HSE06-D3(BJ)": [8.4, 10.2, 11.4], "ωB97M-V": [7.9, 9.8, 11.0], "spread": [3.9, 3.2, null]}}, "log10_share_of_sites_taken_if_it_did_not_react": {"r²SCAN+rVV10": [-5.1, -6.7, -7.8], "rev-vdW-DF2": [-7.1, -8.4, -9.2], "optB88-vdW": [-3.2, -5.2, -6.5], "HSE06-D3(BJ)": [-4.2, -6.0, -7.2], "ωB97M-V": [-3.7, -5.6, -6.9], "spread": [3.9, 3.2, 2.7]}}, "reactions": [{"equation": "Ru(tmm)(CO)₃ → RuC₇H₆O₃*, with new covalent bonds"}, {"equation": "Ru(tmm)(CO)₃ → Ru(tmm)(CO)₂* + CO", "vibrations": "estimated", "over_its_transition_state_from_the_bound_molecule": {"log10_prefactor_per_second_at_250_C": 12.5, "log10_rate_constant_per_second": {"r²SCAN+rVV10": [-10.2, -5.8, -2.9], "rev-vdW-DF2": [-10.6, -6.2, -3.2], "optB88-vdW": [-9.3, -5.1, -2.3], "HSE06-D3(BJ)": [-10.7, -6.3, -3.2], "ωB97M-V": [-7.8, -3.9, -1.3], "spread": [2.9, 2.4, 1.9]}}, "log10_rate_per_site_per_second_if_it_were_the_only_reaction": {"r²SCAN+rVV10": [-15.2, -12.5, -10.7], "rev-vdW-DF2": [-17.7, -14.5, -12.4], "optB88-vdW": [-12.4, -10.3, -8.8], "HSE06-D3(BJ)": [-14.9, -12.3, -10.5], "ωB97M-V": [-11.5, -9.5, -8.1], "spread": [6.2, 5.0, 4.3]}}]}}, "run_times": ["annealing of the layer with the learned potential PET-MAD and D3(BJ), 2 runs (141 to 152 atoms): 492 to 722 s each on 16 vCPUs (AMD EPYC).", "search for the precursor's poses on the layer with the learned potential PET-MAD and D3(BJ), 2 runs (158 to 169 atoms): 624 to 639 s each on 16 vCPUs (Intel Xeon).", "search for the precursor's reaction in the layer with the learned potential PET-MAD and D3(BJ), 5 runs (158 to 169 atoms): 2,200 to 3,261 s each on 16 vCPUs (AMD EPYC, Intel Xeon).", "r²SCAN+rVV10 relaxation of a molecule in the DFT code, with the learned potential PET-MAD choosing the steps, 2 runs (2 to 17 atoms): 14 to 42 s each on 8 vCPUs (AMD EPYC).", "r²SCAN+rVV10 single point of a molecule in the DFT code, with a search for lower electronic states, 2 runs (2 to 17 atoms): 18 to 45 s each on 8 vCPUs (AMD EPYC).", "r²SCAN+rVV10 relaxation, with the learned potential PET-MAD choosing the steps, 13 runs (141 to 169 atoms): 32 to 208 s each on 16 vCPUs (AMD EPYC, Intel Xeon).", "anneals by molecular dynamics, and relaxations with a learned potential, and not DFT, 7 runs (158 to 169 atoms): 179 to 197 s each on one shared H100.", "r²SCAN+rVV10 single point, with a search for lower electronic states, 12 runs (141 to 169 atoms): 139 to 425 s each on 16 vCPUs (AMD EPYC, Intel Xeon).", "r²SCAN+rVV10 search for a saddle in the DFT code, with the learned potential PET-MAD choosing the steps, 3 runs (158 to 169 atoms): 127 to 165 s each on 16 vCPUs (AMD EPYC).", "r²SCAN+rVV10 held relaxation, with the learned potential PET-MAD choosing the steps (169 atoms): 294 s on 16 vCPUs (Intel Xeon).", "rev-vdW-DF2 single point, with a search for lower electronic states, 2 runs (141 to 152 atoms): 88 to 121 s each on 16 vCPUs (AMD EPYC).", "optB88-vdW single point, with a search for lower electronic states, 2 runs (141 to 152 atoms): 76 to 218 s each on 16 vCPUs (AMD EPYC, Intel Xeon).", "HSE06-D3(BJ) single point, with a search for lower electronic states, 2 runs (141 to 152 atoms): 352 to 722 s each on 16 vCPUs (AMD EPYC, Intel Xeon).", "ωB97M-V single point, with a search for lower electronic states, 2 runs (141 to 152 atoms): 2,478 to 3,690 s each on 16 vCPUs (Intel Xeon).", "rev-vdW-DF2 single point of a molecule in the DFT code, with a search for lower electronic states, 2 runs (2 to 17 atoms): 12 to 36 s each on 8 vCPUs (AMD EPYC).", "optB88-vdW single point of a molecule in the DFT code, with a search for lower electronic states, 2 runs (2 to 17 atoms): 10 to 38 s each on 8 vCPUs (AMD EPYC).", "HSE06-D3(BJ) single point of a molecule in the DFT code, with a search for lower electronic states (17 atoms): 16 s on one H200.", "ωB97M-V single point of a molecule in the DFT code, with a search for lower electronic states (17 atoms): 24 s on one H200.", "rev-vdW-DF2 single points on 4 structures in the DFT code, with a search for lower electronic states (169 atoms): 429 s on 16 vCPUs (Intel Xeon).", "optB88-vdW single points on 4 structures in the DFT code, with a search for lower electronic states (169 atoms): 272 s on 16 vCPUs (AMD EPYC).", "HSE06-D3(BJ) single points on 4 structures in the DFT code, with a search for lower electronic states (169 atoms): 2,591 s on 16 vCPUs (Intel Xeon).", "ωB97M-V single points on 4 structures in the DFT code, with a search for lower electronic states (169 atoms): 6,397 s on 16 vCPUs (AMD EPYC).", "HSE06-D3(BJ) single point of a molecule in the DFT code, with a search for lower electronic states (2 atoms): 11 s on 8 vCPUs (AMD EPYC).", "ωB97M-V single point of a molecule in the DFT code, with a search for lower electronic states (2 atoms): 28 s on 8 vCPUs (AMD EPYC).", "rev-vdW-DF2 single points on 6 structures in the DFT code, with a search for lower electronic states (158 atoms): 388 s on 16 vCPUs (AMD EPYC).", "optB88-vdW single points on 6 structures in the DFT code, with a search for lower electronic states (158 atoms): 377 s on 16 vCPUs (AMD EPYC).", "HSE06-D3(BJ) single points on 6 structures in the DFT code, with a search for lower electronic states (158 atoms): 1,642 s on 16 vCPUs (AMD EPYC).", "ωB97M-V single points on 6 structures in the DFT code, with a search for lower electronic states (158 atoms): 6,241 s on 16 vCPUs (AMD EPYC).", "r²SCAN+rVV10 force constants by finite differences in the DFT code, 3 runs (141 to 158 atoms): 238 to 755 s each on 16 vCPUs (AMD EPYC).", "r²SCAN+rVV10 force constants by finite differences in the DFT code (17 atoms): 810 s on 8 vCPUs (AMD EPYC)."]}